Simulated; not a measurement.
{"formula": "Pd2In", "space_group": "Pnma", "property": "Bader charges", "method": {"name": "r²SCAN, with Bader's analysis of the density", "program": "our DFT code", "known_error": "In our tests on over 100 crystals, our DFT code's and VASP's mean charges of an element differed by 0.01 e in the median, and by about 0.3 e at most, in perchlorates, where our DFT code's match a calculation with all the electrons."}, "notes": ["A Bader charge is not an oxidation state: in a salt it's usually smaller, and in an alloy it also counts how the atoms share the space.", "Our own script averages the atoms' charges, and gives any maximum of the density on a bond between two like atoms of a non-metal or metalloid to those atoms.", "Electrons between the atoms, as in an electride, count as an atom's unless the density has a maximum there."], "structure": {"cell": {"a": 5.664, "b": 4.216, "c": 8.305}, "sites": [["Pd", "4c", 0.0701, 0.25, 0.2299], ["Pd", "4c", 0.1564, 0.25, 0.5723], ["In", "4c", 0.1765, 0.25, 0.8997]], "relaxed_in": "r²SCAN", "starting_structure": "a calculated one from the Materials Project"}, "values": {"mean_charges_e": {"Pd": -0.38, "In": 0.76}, "mean_basin_volumes_Å3": {"Pd": 17.2, "In": 15.1}}, "ground_state": {"method": "r²SCAN", "program": "our DFT code", "energy_above_hull_meV_per_atom": 0, "magnetic_order": "none"}, "run_times": {"this_property": ["Our DFT code, r²SCAN single point with Bader charges (12 atoms, 480 k-points): 19 s on 16 vCPUs (Intel Xeon)."]}}